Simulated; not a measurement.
{"material": "Ir(111) on Al₂SiO₅(101) (andalusite structure)", "family": "metal films on oxides and halides", "design": {"metal": "Ir(111)", "substrate": "Al2SiO5(101)"}, "interface": "Ir(111) on Al₂SiO₅(101) (andalusite structure)", "metal_structure": "fcc", "model": "A clean film on a clean face, at 0 K. It is strained to a common cell with at least six of its atoms to a layer, and never to a smaller one or a multiple of that, even where the two lattices match, so it usually meets the face at many different sites. The work of adhesion is the work to part them, or twice the metal's surface energy if that is less. The contact angle follows from it by the Young–Dupré equation.", "method": "r²SCAN+rVV10 with PAW at 450 eV, in the DFT code. The learned potential PET-MAD searched for the face's reconstruction and the film's placing, and DFT relaxed the lowest that it found, with the ceramic's lower half held and the film's outer layers rigid. There is no dipole correction. Each material's crystal and surface energy, and an insulator's band edges, were calculated once beforehand, and aren't among this design's timed runs.", "check_against_measurements": {"summary": "The work of adhesion was compared with published wetting, mostly read at second hand (Harding 1970, Ogino 1973, Li 1992, Gladkikh 2015, and others). Nearly all is of liquid drops, whose works were divided by 0.78, the median ratio of the liquids' measured tensions to the calculated surface energies. On 46 pairs, changes were 0.73 J/m² off, against 0.84 for predicting none, but changes of substrate alone were no better than predicting none, and Fe, Co and Ni on silica came out about 1 J/m² too low. So the least change is supported only for a change of metal. A single contact angle, fitted to all pairs, does better, at 0.60. Pairs that reacted in the laboratory were left out, though some are allowed here, such as Ti on MgO. The angle was not scored, and the height and the barrier are unchecked. Three pairs that were found later, on Y₂O₃ and BaTiO₃, were missed by 0.4 to 0.6 J/m², and leave those figures nearly as they are. Only 16 of the listed crystals were compared, so the rest are unchecked, as are films of Sb, Bi and compounds.", "properties": {"work of adhesion": {"bar": "missed, with an error in a change of 0.73 J/m² where at most 0.45 was allowed, and 73% of signs right where 80% were needed", "least_change_taken_as_resolved": "0.8 J/m²"}}, "failed": {"a work of adhesion's change between two substrates": "an error in a change of 0.68 J/m², against a bar of 0.45 and 0.60 for predicting no change"}}, "work_of_adhesion_J_per_m2": 0.87, "work_to_part_J_per_m2": 0.87, "work_to_part_before_sides_relax_J_per_m2": 2.13, "work_to_part_by_PET_MAD_J_per_m2": 0.47, "given_back_as_sides_relax_J_per_m2": {"film": 0.18, "ceramic": 1.08}, "contact_angle_degrees": 134, "metal_surface_energy_J_per_m2": 2.91, "ceramic_surface_energy_mean_of_both_faces_J_per_m2": 1.45, "first_layer_above_highest_ceramic_atom_angstrom": 1.92, "first_layer_to_nearest_ceramic_atom": {"Ir–O": {"least_angstrom": 2.01, "mean_angstrom": 2.85, "film_atoms": 12, "film_atoms_near_the_least": 4, "near_means_within_angstrom": 0.35}, "Ir–Si": {"least_angstrom": 3.18, "mean_angstrom": 3.8, "film_atoms": 12, "film_atoms_near_the_least": 6, "near_means_within_angstrom": 0.35}, "Ir–Al": {"least_angstrom": 2.88, "mean_angstrom": 3.37, "film_atoms": 12, "film_atoms_near_the_least": 4, "near_means_within_angstrom": 0.35}}, "in_the_top_angstrom_of_a_cell_of_the_bare_face": "4 O, 2 Si and 2 Al", "area_angstrom2": 75.2, "film_principal_strains": [0.0166, -0.0313], "angle_as_laid_between_film_shortest_in_plane_bond_and_face_shortest_repeat_degrees": 0.0, "k_mesh": [3, 3, 1], "electron_barrier_with_HSE06_edges_eV": 3.4, "ceramic_HSE06_gap_on_its_mesh_eV": 6.85, "barrier_range_over_the_middle_atoms_eV": 0.6, "barrier_definition": "The bulk's HSE06 conduction edge, lined up on the electrostatic potential at the slab's middle atoms, less the slab's r²SCAN+rVV10 Fermi level. The range is the span of those atoms' line-ups. That span is between single sites of a thin, relaxed slab, and isn't the mean's error. In 173 test designs the innermost atoms alone moved the mean by at most about 0.25 eV.", "bulk_HSE06_and_r2SCAN_edges_seconds_on_16_CPUs": 148, "crystals": ["Al₂SiO₅ is indexed in Pnnm, with a = 7.768 Å, b = 7.879 Å, c = 5.551 Å, as DFT relaxed it. It started from the Crystallography Open Database's entry 2101671, which PET-MAD relaxed first."], "structure_relaxed_by_PET_MAD": {"cell_angstrom": [[0.0, 7.879, 0.0], [-9.548, 0.0, 0.0], [0.0, 0.0, 28.232]], "elements": ["O", "O", "O", "O", "Si", "Si", "Al", "Al", "Al", "Al", "O", "O", "O", "O", "O", "O", "O", "O", "O", "O", "O", "O", "Al", "Al", "Al", "Al", "Si", "Si", "O", "O", "O", "O", "O", "O", "O", "O", "Si", "Si", "Al", "Al", "Al", "Al", "O", "O", "O", "O", "O", "O", "O", "O", "O", "O", "O", "O", "Al", "Al", "Al", "Al", "Si", "Si", "O", "O", "O", "O", "Ir", "Ir", "Ir", "Ir", "Ir", "Ir", "Ir", "Ir", "Ir", "Ir", "Ir", "Ir", "Ir", "Ir", "Ir", "Ir", "Ir", "Ir", "Ir", "Ir", "Ir", "Ir", "Ir", "Ir", "Ir", "Ir", "Ir", "Ir", "Ir", "Ir", "Ir", "Ir", "Ir", "Ir", "Ir", "Ir", "Ir", "Ir", "Ir", "Ir", "Ir", "Ir", "Ir", "Ir", "Ir", "Ir", "Ir", "Ir"], "positions_angstrom": [[-2.531, 2.836, 5.5], [-7.305, 1.103, 5.501], [-9.317, 2.972, 5.743], [-4.543, 0.967, 5.743], [-8.151, 2.102, 6.405], [-3.377, 1.837, 6.405], [-6.015, 0.348, 6.413], [-1.241, 3.59, 6.412], [-2.513, 6.768, 7.293], [-7.286, 5.05, 7.292], [-7.08, 3.266, 6.986], [-2.306, 0.673, 6.986], [-6.903, 6.795, 7.153], [-2.129, 5.022, 7.153], [-4.192, 6.745, 7.666], [-8.966, 5.073, 7.666], [-8.707, 1.139, 7.701], [-3.933, 2.8, 7.701], [-6.07, 1.129, 8.038], [-1.296, 2.809, 8.038], [-5.854, 4.717, 8.269], [-1.08, 7.101, 8.269], [-5.653, 2.854, 8.237], [-0.879, 1.085, 8.238], [-7.319, 0.048, 8.715], [-2.545, 3.891, 8.714], [-4.902, 5.906, 8.825], [-0.128, 5.912, 8.825], [-3.765, 5.032, 9.601], [-8.539, 6.787, 9.601], [-5.779, 6.835, 9.797], [-1.005, 4.984, 9.798], [-0.85, 1.06, 10.103], [-5.624, 2.879, 10.103], [-2.847, 2.82, 10.307], [-7.621, 1.12, 10.307], [-1.716, 1.972, 11.149], [-6.492, 1.971, 11.15], [-8.926, 7.9, 11.08], [-4.154, 3.92, 11.079], [-0.98, 4.991, 11.615], [-5.754, 6.83, 11.616], [-0.814, 3.152, 11.81], [-5.595, 0.79, 11.817], [-5.429, 5.054, 11.766], [-0.654, 6.766, 11.766], [-7.533, 6.841, 12.022], [-2.757, 4.978, 12.024], [-2.384, 1.052, 12.373], [-7.16, 2.893, 12.372], [-9.277, 1.074, 12.559], [-4.503, 2.869, 12.558], [-9.059, 4.7, 12.821], [-4.281, 7.123, 12.812], [-8.933, 2.797, 12.99], [-4.161, 1.146, 12.991], [-0.966, 7.785, 13.243], [-5.739, 4.038, 13.245], [-3.368, 5.853, 13.254], [-8.143, 5.969, 13.255], [-6.847, 5.344, 14.021], [-2.074, 6.482, 14.02], [-9.075, 6.965, 14.129], [-4.3, 4.859, 14.128], [-6.699, 3.215, 16.106], [-9.132, 4.539, 16.191], [-1.94, 3.267, 16.122], [-4.31, 4.577, 16.159], [-6.702, 5.88, 16.127], [-9.086, 7.246, 16.16], [-1.928, 5.943, 16.126], [-4.358, 7.282, 16.193], [-6.714, 0.675, 16.124], [-9.087, 2.051, 15.673], [-1.929, 0.728, 16.11], [-4.315, 1.886, 15.659], [-5.919, 1.959, 18.337], [-8.312, 3.271, 18.361], [-1.146, 1.988, 18.336], [-3.543, 3.276, 18.312], [-5.9, 4.569, 18.31], [-8.29, 5.908, 18.333], [-1.167, 4.624, 18.309], [-3.516, 5.917, 18.332], [-5.941, 7.201, 18.309], [-8.316, 0.67, 18.312], [-1.126, 7.255, 18.312], [-3.538, 0.675, 18.362], [-5.095, 0.659, 20.518], [-7.482, 1.973, 20.518], [-0.322, 0.659, 20.518], [-2.708, 1.973, 20.518], [-5.095, 3.286, 20.518], [-7.482, 4.599, 20.518], [-0.322, 3.286, 20.518], [-2.708, 4.599, 20.518], [-5.095, 5.912, 20.518], [-7.482, 7.225, 20.518], [-0.322, 5.912, 20.518], [-2.708, 7.225, 20.518], [-6.687, 3.286, 22.732], [-9.074, 4.599, 22.732], [-1.913, 3.286, 22.732], [-4.3, 4.599, 22.732], [-6.687, 5.912, 22.732], [-9.074, 7.225, 22.732], [-1.913, 5.912, 22.732], [-4.3, 7.225, 22.732], [-6.687, 0.66, 22.732], [-9.074, 1.973, 22.732], [-1.913, 0.66, 22.732], [-4.3, 1.973, 22.732]]}, "structure_relaxed_by_DFT": {"cell_angstrom": [[0.0, 7.879, 0.0], [-9.548, 0.0, 0.0], [0.0, 0.0, 28.232]], "elements": ["O", "O", "O", "O", "Si", "Si", "Al", "Al", "Al", "Al", "O", "O", "O", "O", "O", "O", "O", "O", "O", "O", "O", "O", "Al", "Al", "Al", "Al", "Si", "Si", "O", "O", "O", "O", "O", "O", "O", "O", "Si", "Si", "Al", "Al", "Al", "Al", "O", "O", "O", "O", "O", "O", "O", "O", "O", "O", "O", "O", "Al", "Al", "Al", "Al", "Si", "Si", "O", "O", "O", "O", "Ir", "Ir", "Ir", "Ir", "Ir", "Ir", "Ir", "Ir", "Ir", "Ir", "Ir", "Ir", "Ir", "Ir", "Ir", "Ir", "Ir", "Ir", "Ir", "Ir", "Ir", "Ir", "Ir", "Ir", "Ir", "Ir", "Ir", "Ir", "Ir", "Ir", "Ir", "Ir", "Ir", "Ir", "Ir", "Ir", "Ir", "Ir", "Ir", "Ir", "Ir", "Ir", "Ir", "Ir", "Ir", "Ir", "Ir", "Ir"], "positions_angstrom": [[-2.531, 2.836, 5.5], [-7.305, 1.103, 5.501], [-9.317, 2.972, 5.743], [-4.543, 0.967, 5.743], [-8.151, 2.102, 6.405], [-3.377, 1.837, 6.405], [-6.015, 0.348, 6.413], [-1.241, 3.59, 6.412], [-2.513, 6.768, 7.293], [-7.286, 5.05, 7.292], [-7.08, 3.266, 6.986], [-2.306, 0.673, 6.986], [-6.903, 6.795, 7.153], [-2.129, 5.022, 7.153], [-4.192, 6.745, 7.666], [-8.966, 5.073, 7.666], [-8.707, 1.139, 7.701], [-3.933, 2.8, 7.701], [-6.07, 1.129, 8.038], [-1.296, 2.809, 8.038], [-5.854, 4.717, 8.269], [-1.08, 7.101, 8.269], [-5.653, 2.854, 8.237], [-0.879, 1.085, 8.238], [-7.319, 0.048, 8.715], [-2.545, 3.891, 8.714], [-4.902, 5.906, 8.825], [-0.128, 5.912, 8.825], [-3.765, 5.032, 9.601], [-8.539, 6.787, 9.601], [-5.779, 6.835, 9.797], [-1.005, 4.984, 9.798], [-0.854, 1.065, 10.095], [-5.628, 2.874, 10.094], [-2.857, 2.813, 10.294], [-7.63, 1.126, 10.294], [-1.727, 1.971, 11.145], [-6.499, 1.968, 11.145], [-8.938, 7.909, 11.07], [-4.164, 3.91, 11.07], [-0.988, 4.997, 11.611], [-5.76, 6.822, 11.611], [-0.84, 3.157, 11.82], [-5.613, 0.782, 11.821], [-5.43, 5.05, 11.751], [-0.656, 6.769, 11.751], [-7.543, 6.856, 11.986], [-2.769, 4.962, 11.985], [-2.408, 1.047, 12.357], [-7.182, 2.892, 12.356], [-9.302, 1.088, 12.537], [-4.53, 2.852, 12.534], [-9.061, 4.699, 12.799], [-4.287, 7.119, 12.8], [-8.95, 2.797, 12.982], [-4.177, 1.144, 12.987], [-0.988, 7.79, 13.226], [-5.761, 4.028, 13.225], [-3.379, 5.836, 13.209], [-8.152, 5.982, 13.209], [-6.836, 5.381, 13.956], [-2.062, 6.436, 13.956], [-9.075, 6.986, 14.076], [-4.301, 4.831, 14.076], [-6.702, 3.223, 16.002], [-9.124, 4.56, 16.076], [-1.913, 3.268, 16.024], [-4.307, 4.583, 16.072], [-6.696, 5.885, 16.032], [-9.081, 7.23, 16.072], [-1.921, 5.928, 16.031], [-4.35, 7.255, 16.077], [-6.685, 0.666, 16.024], [-9.086, 2.027, 15.776], [-1.93, 0.712, 16.002], [-4.312, 1.905, 15.758], [-5.884, 1.959, 18.218], [-8.283, 3.277, 18.226], [-1.111, 1.976, 18.217], [-3.513, 3.265, 18.179], [-5.89, 4.572, 18.198], [-8.284, 5.899, 18.203], [-1.146, 4.612, 18.189], [-3.51, 5.914, 18.203], [-5.919, 7.202, 18.19], [-8.286, 0.669, 18.178], [-1.116, 7.242, 18.199], [-3.51, 0.657, 18.227], [-5.074, 0.654, 20.396], [-7.461, 1.967, 20.396], [-0.3, 0.654, 20.396], [-2.687, 1.967, 20.396], [-5.074, 3.28, 20.396], [-7.461, 4.594, 20.396], [-0.3, 3.28, 20.396], [-2.687, 4.594, 20.396], [-5.074, 5.907, 20.396], [-7.461, 7.22, 20.396], [-0.3, 5.907, 20.396], [-2.687, 7.22, 20.396], [-6.665, 3.28, 22.61], [-9.052, 4.594, 22.61], [-1.891, 3.28, 22.61], [-4.278, 4.594, 22.61], [-6.665, 5.907, 22.61], [-9.052, 7.22, 22.61], [-1.891, 5.907, 22.61], [-4.278, 7.22, 22.61], [-6.665, 0.654, 22.61], [-9.052, 1.967, 22.61], [-1.891, 0.654, 22.61], [-4.278, 1.967, 22.61]]}, "run_times": ["search of a film's placings with PET-MAD (112 atoms): 114 s on 16 vCPUs (AMD EPYC).", "r²SCAN+rVV10 relaxation of a slab, 5 runs (48 to 112 atoms): 24 to 261 s each on 16 vCPUs (AMD EPYC, Intel Xeon).", "r²SCAN+rVV10 levels of a slab (112 atoms): 72 s on 16 vCPUs (Intel Xeon)."]}